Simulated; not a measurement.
{"formula": "Mg6Cu2Al", "space_group": "Immm", "property": "plasma frequency and Fermi velocity", "method": {"name": "r²SCAN", "program": "The DFT code and BoltzTraP2 26.3.1", "known_error": "In our tests on 28 metals, its plasma frequencies missed the measured ones by 13% in the median and were mostly too high, most of all in the magnets Fe and FeSn, at 1.7 and 2.6 times the measured."}, "notes": ["BoltzTraP2 interpolated the bands from 1963 irreducible k-points. The sums over the Fermi surface are at 300 K, without spin–orbit coupling. The plasma frequency is Drude's, unscreened. All electrons are taken to have one mean free path λ, which isn't calculated. Correlations that make electrons heavier are left out."], "structure": {"cell": {"a": 8.14, "b": 8.713, "c": 9.658}, "sites": [["Mg", "8l", 0, 0.193, 0.1661], ["Mg", "8m", 0.3033, 0, 0.2498], ["Mg", "8n", 0.3122, 0.2887, 0], ["Cu", "4e", 0.1788, 0, 0], ["Cu", "4i", 0, 0, 0.3749], ["Al", "2b", 0, 0.5, 0.5], ["Al", "2d", 0.5, 0, 0.5]], "relaxed_in": "r²SCAN", "starting_structure": "a calculated one from the Alexandria database"}, "values": {"plasma_frequency_eV": 4.61, "rms_fermi_velocity_1e5_m_per_s": 7.06, "resistivity_times_mean_free_path_1e-16_ohm_m2": 17.5, "lowest_plasma_frequency_eV": 4.59, "highest_plasma_frequency_eV": 4.62, "resistivity_times_mean_free_path_along_best_axis_1e-16_ohm_m2": 16.6, "resistivity_times_mean_free_path_along_worst_axis_1e-16_ohm_m2": 18.2}, "ground_state": {"method": "r²SCAN", "program": "dft", "energy_above_hull_meV_per_atom": 82, "magnetic_order": "none"}, "notes_on_the_results": {"notes": ["The plasma frequency is 4.62 eV along b, 4.62 along a and 4.59 along c, with a root mean square of 4.61. On their own k-mesh, these sums have 0.31 states per eV and atom at the Fermi level.", "The resistivity times λ is 16.6 × 10⁻¹⁶ Ω m² along b, 17.7 along c and 18.2 along a, with a harmonic mean of 17.5."]}, "run_times": {"this_property": ["r²SCAN single point with band energies, 10 runs (18 atoms, 5×5×5 k-mesh): from 15 s (bands at 125 k-points) to 62 s (bands at 981 k-points) on 16 vCPUs, summing to 5.3 min.", "BoltzTraP2, band interpolation and Boltzmann transport, 5 runs (18 atoms, 9 bands): from 7 s (280 irreducible k-points) to 27 s (1,963 irreducible k-points) on 4 vCPUs (AMD EPYC), summing to 61 s.", "Together these used 88 vCPU-minutes."]}}